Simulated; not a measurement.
{"formula": "Y3In3ZrTe8", "space_group": "R-3m", "property": "band gap", "method": {"name": "HSE06, without phonons or spin–orbit coupling, but for the values that name the coupling", "program": "dft", "known_error": "In our tests HSE06 closed several narrow gaps, of up to 0.3 eV, and an optical one of 0.75 eV. A zero can also be false where the real crystal has a lower symmetry."}, "notes": ["The calculation keeps the crystal's symmetry, so it could miss a gap that needs orbitals or charges to order, or atoms to pair."], "caution": "The crystal's structure or ground state is in some doubt; see the notes after the results.", "structure": {"cell": {"a": 8.588, "c": 23.885}, "sites": [["Y", "9d", 0.5, 0, 0.5], ["In", "9e", 0.5, 0, 0], ["Zr", "3b", 0, 0, 0.5], ["Te", "6c", 0, 0, 0.2418], ["Te", "18h", 0.1601, 0.8399, 0.5732]], "relaxed_in": "r²SCAN+rVV10", "starting_structure": "a calculated one from the Alexandria database"}, "values": {"band_gap_eV": 0.0, "band_gap_with_spin_orbit_eV": 0.0}, "ground_state": {"method": "r²SCAN+rVV10", "program": "dft", "energy_above_hull_meV_per_atom": 32, "band_gap_eV": 0.0, "band_gap_with_spin_orbit_eV": 0.0, "magnetic_order": "none"}, "notes_on_the_results": {"notes": ["The bands touch, cross or nearly do, so any gap is under 0.05 eV.", "The band edges aren't followed once the gap has closed, so how far the bands overlap or have crossed is unknown.", "When HSE06 is made self-consistent with spin–orbit coupling, any gap is still under 0.05 eV.", "The remaining notes are on the crystal's structure and ground state.", "The ground state's bands, in r²SCAN+rVV10, touch or overlap only slightly, and that functional can close a real gap."]}, "run_times": {"this_property": ["HSE06 single point with band energies (15 atoms, 50 k-points, bands at 4 k-points): 45 s on 32 vCPUs (AMD EPYC).", "HSE06+SOC single point with band energies (15 atoms, 50 k-points, bands at 2 k-points): 12 min on 16 vCPUs (AMD EPYC).", "Together these used 3.5 vCPU-hours."]}}